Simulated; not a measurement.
{"formula": "(NH4)2MnCl6", "space_group": "I4/m", "property": "refractive index and optical absorption", "method": {"name": "r²SCAN+U+rVV10 by independent particles, moved to HSE06's gap, without excitons, local fields, phonons or spin–orbit coupling", "program": "dft", "known_error": "We have no test on magnets, and in our tests on 54 other crystals with direct gaps over 1.2 eV, it missed the refractive index measured below the gap by 3% on average."}, "notes": ["In a magnet one shift for all transitions is crude, and those within an ion's own shell, which colour many such crystals, are missing.", "The onsets share the error of HSE06's gap. In our tests on 44 magnetic insulators of 3d metals, HSE06 missed the measured gap, mostly an edge of absorption, by 0.7 eV on average, and was usually too wide.", "The remaining notes are on the crystal's structure and ground state.", "In our tests on five chlorides and bromides, the gap in r²SCAN with a U was up to 1.5 eV too narrow.", "r²SCAN+U+rVV10 can choose the wrong magnetic order, or give one to a crystal that really has none."], "caution": "Some of these results are doubtful; see the notes after them.", "structure": {"cell": {"a": 6.919, "c": 9.47}, "sites": [["N", "4d", 0, 0.5, 0.25], ["H", "16i", 0.0929, 0.4227, 0.1871], ["Mn", "2a", 0, 0, 0], ["Cl", "4e", 0, 0, 0.2404], ["Cl", "8h", 0.2318, 0.2378, 0]], "relaxed_in": "r²SCAN+U+rVV10 (U = 1.7 eV on Mn)", "starting_structure": "a calculated one, made by putting other elements into a structure from the Materials Project or the Crystallography Open Database and relaxing it with the learned potential PET-OMat"}, "values": {"refractive_index_at_long_wavelengths": 2.01, "electronic_permittivity": 4.03, "refractive_index_at_589_nm": 2.25, "birefringence_at_long_wavelengths": 0.023, "birefringence_at_589_nm": 0.002, "abbe_number": null, "onset_of_direct_absorption_at_1_per_μm_eV": 2.39, "onset_above_band_gap_eV": 0.49, "onset_of_direct_absorption_at_10_per_μm_eV": 2.64, "direct_absorption_at_589_nm_per_μm": 0.16, "efficiency_of_an_ideal_solar_cell_0.5_μm_thick_by_direct_absorption_percent": 13.5}, "ground_state": {"method": "r²SCAN+U+rVV10", "program": "dft", "energy_above_hull_meV_per_atom": 0, "magnetic_order": "antiferromagnetic"}, "notes_on_the_results": {"notes": ["Every transition is moved up by 0.92 eV, which makes the least direct gap 1.92 eV, as in HSE06. That is also its band gap, to within 0.02 eV.", "The transition across r²SCAN+U+rVV10's least direct gap is forbidden or nearly so: its Kane energy 2|p|²/m is under 0.01 eV. The first transition at that point whose mean Kane energy is 1 eV or more lies 2.50 eV higher.", "Direct absorption that is under 1 per μm, but can still matter in a thick piece, begins at the least direct gap of 1.92 eV.", "The polarisations' onsets lie close together: their spread, from where one reaches 1 per μm to where all do, is 0.02 eV.", "Up to 9 eV, the mean ε₂, smoothed by 0.1 eV, has peaks of 5.3 at 2.9 eV, 7.8 at 4.9 eV and 2.1 at 6.9 eV.", "Light of 589 nm lies above the direct gap, so the index there is the real part of a complex one, which we haven't tested and which can change fast with the wavelength. The mean index rises by 0.4738 from 656 to 486 nm, for an Abbe number of 2.7, which doesn't count, since the crystal absorbs at or near those wavelengths.", "Sunlight (AM1.5G) offers 16.9 mA/cm² above the band gap of 1.90 eV, of which a film 500 nm thick on a mirror, with no reflection at its front, absorbs 9.2. With only the radiative loss of a perfect absorber with that gap, a film's efficiency would be 13.5%."]}, "run_times": {"this_property": ["HSE06 single point with band energies (34 atoms, 3×3×3 k-mesh, bands at 5 k-points, spin-polarised): 60 s on 16 vCPUs (Intel Xeon).", "r²SCAN+U+rVV10 single point with independent-particle optics (34 atoms, 96 k-points, 48-point k-mesh for the optics, 184 bands, k·p interpolation between the k-points, spin-polarised): 73 s on 16 vCPUs (Intel Xeon).", "r²SCAN+U+rVV10 single point with independent-particle optics (34 atoms, 96 k-points, 1 k-point for the optics, 53 empty bands, spin-polarised): 40 s on 16 vCPUs (Intel Xeon).", "Together these used 46 vCPU-minutes."]}}